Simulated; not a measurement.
{"formula": "ZrRh2Zn", "space_group": "Fm-3m", "property": "relaxed structure and formation energy", "method": {"name": "r²SCAN", "program": "dft", "known_error": "On alloys and other crystals with few anions or none in our tests, it missed measured formation enthalpies by 0.05 eV per atom and volumes by 1.5% on average. Its competing phases and elements may have used one too. Put on one zero, their energies agreed within 0.13 meV per atom in nine of ten, but about one magnetic run in fifty ended in another state."}, "notes": ["A learned potential took the relaxation's first steps, and DFT finished it. No distortion of lower symmetry was looked for, except any that an order of spins or orbitals brings, so the crystal may be unstable against one.", "The hull is built from a list of measured and predicted phases of these elements, in the same method. Most of those were relaxed by a learned potential and then loosely by DFT, which in a few left the potential's cell as it was.", "In our tests the cohesive energies of 22 transition metals missed by 0.4 eV per atom on average, and a compound carries its elements' errors in proportion.", "The states at the Fermi level are averaged over about 0.1 eV.", "The formation energy is relative to ω-Zr (lower in r²SCAN than its usual form), fcc Rh and hcp Zn.", "Our list of phases has no other structure of this formula, so none was compared.", "The relaxed crystal is itself among the listed phases, one from the Materials Project."], "structure": {"cell": {"a": 6.259}, "sites": [["Zr", "4a", 0, 0, 0], ["Rh", "8c", 0.25, 0.25, 0.25], ["Zn", "4b", 0.5, 0.5, 0.5]], "relaxed_in": "r²SCAN", "before_relaxation": {"source": "a calculated one from the Materials Project", "space_group": "Fm-3m", "cell": {"a": 6.266}, "sites": [["Zr", "4a", 0, 0, 0], ["Rh", "8c", 0.25, 0.25, 0.25], ["Zn", "4b", 0.5, 0.5, 0.5]]}}, "values": {"formation_energy_eV_per_atom": -0.848, "energy_above_hull_meV_per_atom": 0, "cohesive_energy_eV_per_atom": 5.36, "band_gap_eV": 0.0, "states_at_fermi_level_per_eV_per_atom": 0.18, "unenhanced_sommerfeld_coefficient_mJ_per_K2_per_mol_of_atoms": 0.43, "density_g_per_cm3": 9.82, "volume_Å3_per_atom": 15.33, "magnetic_order": "none", "dimensions_of_bonding": 3, "is_polar": false, "nearest_neighbours_Å": {"Rh–Zn": 2.71, "Zr–Rh": 2.71}, "neighbours": {"Zr": "8 Rh at 2.71 Å and 6 Zn at 3.13 Å", "Rh": "4 Zr at 2.71 Å, 4 Zn at 2.71 Å and 6 Rh at 3.13 Å", "Zn": "8 Rh at 2.71 Å and 6 Zr at 3.13 Å"}, "lowest_mixture_of_other_formulas": [{"formula": "ZrRh4Zn3", "space_group": "P4/mmm", "share_of_atoms": 0.462, "formation_energy_eV_per_atom": -0.68, "structure_is_from": "OQMD"}, {"formula": "Zr3Rh5", "space_group": "Cmcm", "share_of_atoms": 0.308, "formation_energy_eV_per_atom": -0.865, "structure_is_from": "the Materials Project"}, {"formula": "ZrRhZn", "space_group": "Cmcm", "share_of_atoms": 0.231, "formation_energy_eV_per_atom": -0.735, "structure_is_from": "Alexandria"}], "energy_above_that_mixture_meV_per_atom": -98}, "notes_on_the_results": {"notes": ["No lower state came from starting with parallel spins.", "Its electrons could fill whole bands, but these overlap the next by at least 0.93 eV."]}, "run_times": {"relaxation_and_ground_state": ["The learned potential PET-MAD, first guess at the structure, which DFT may not use (4 atoms): 13 s on 4 vCPUs (Intel Xeon).", "r²SCAN single point, 4 runs (4 atoms): from 5 s (5×5×5 k-mesh, spin-polarised) to 7 s (8×8×8 k-mesh, spin-polarised, light settings) on 4 vCPUs (AMD EPYC), summing to 23 s.", "r²SCAN relaxation, 2 runs (4 atoms, 4 steps): 14 s (9×9×9 k-mesh) and 27 s (15×15×15 k-mesh) on 4 vCPUs (AMD EPYC).", "r²SCAN single point with band energies (4 atoms, 9×9×9 k-mesh, bands at 132 k-points): 10 s on 4 vCPUs (AMD EPYC).", "Together these used 5.8 vCPU-minutes."]}}